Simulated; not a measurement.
{"formula": "Sc4AgIn2Ga", "space_group": "R-3m", "property": "relaxed structure and formation energy", "method": {"name": "r²SCAN", "program": "dft", "known_error": "On alloys and other crystals with few anions or none in our tests, it missed measured formation enthalpies by 0.05 eV per atom and volumes by 1.5% on average. Its competing phases and elements may have used any of our builds. Put on one zero, their energies agreed within 0.13 meV per atom in nine of ten, but about one magnetic run in fifty ended in another state."}, "notes": ["A learned potential took the relaxation's first steps, and DFT finished it. No distortion of lower symmetry was looked for, except any that an order of spins or orbitals brings, so the crystal may be unstable against one.", "The hull is built from a list of measured and predicted phases of these elements, in the same method. Most of those were relaxed by a learned potential and then loosely by DFT, which in a few left the potential's cell as it was.", "In our tests the cohesive energies of 22 transition metals missed by 0.4 eV per atom on average, and a compound carries its elements' errors in proportion.", "The states at the Fermi level are averaged over about 0.1 eV.", "A label such as Sc1 counts that element's sites, in the structure's order.", "The formation energy is relative to hcp Sc (ferromagnetic in r²SCAN, unlike the real metal; the moments lower that metal by about 40 meV per Sc atom), fcc Ag, tetragonal In and α-Ga.", "Our list of phases has no other structure of this formula, so none was compared."], "structure": {"cell": {"a": 4.912, "c": 24.061}, "sites": [["Sc", "6c", 0, 0, 0.1269], ["Sc", "6c", 0, 0, 0.3776], ["Ag", "3a", 0, 0, 0], ["In", "6c", 0, 0, 0.2542], ["Ga", "3b", 0, 0, 0.5]], "relaxed_in": "r²SCAN", "before_relaxation": {"source": "a calculated one from the Alexandria database", "space_group": "R-3m", "cell": {"a": 4.933, "c": 24.138}, "sites": [["Sc", "6c", 0, 0, 0.1268], ["Sc", "6c", 0, 0, 0.3776], ["Ag", "3a", 0, 0, 0], ["In", "6c", 0, 0, 0.254], ["Ga", "3b", 0, 0, 0.5]]}}, "values": {"formation_energy_eV_per_atom": -0.482, "energy_above_hull_meV_per_atom": 52, "cohesive_energy_eV_per_atom": 3.81, "band_gap_eV": 0.0, "states_at_fermi_level_per_eV_per_atom": 0.8, "unenhanced_sommerfeld_coefficient_mJ_per_K2_per_mol_of_atoms": 1.89, "density_g_per_cm3": 5.82, "volume_Å3_per_atom": 20.94, "magnetic_order": "none", "dimensions_of_bonding": 3, "is_polar": false, "nearest_neighbours_Å": {"Sc–Ga": 2.94, "Sc–In": 2.96, "Sc–Ag": 3.03}, "neighbours": {"Sc1": "3 Ga at 2.99 Å, 1 Ag at 3.05 Å, 4 In at 3.06 Å and 6 Sc (3 at 3.42 and 3 at 3.46 Å)", "Sc2": "1 Ga at 2.94 Å, 4 In (3 at 2.96 and 1 at 2.97 Å), 3 Ag at 3.03 Å and 6 Sc (3 at 3.46 and 3 at 3.55 Å)", "Ag": "8 Sc (6 at 3.03 and 2 at 3.05 Å) and 6 In at 3.42 Å", "In": "8 Sc (3 at 2.96, 1 at 2.97 and 4 at 3.06 Å) and 3 Ag at 3.42 Å", "Ga": "8 Sc (2 at 2.94 and 6 at 2.99 Å) [cube]"}, "shortest_distances_of_other_pairs_Å": {"In–Ga": 3.53}, "lowest_mixture_of_other_formulas": [{"formula": "ScIn", "space_group": "P4/mmm", "share_of_atoms": 0.5, "formation_energy_eV_per_atom": -0.556, "structure_is_from": "the Materials Project"}, {"formula": "Sc3Ga2", "space_group": "I4/mcm", "share_of_atoms": 0.312, "formation_energy_eV_per_atom": -0.643, "structure_is_from": "the Materials Project"}, {"formula": "ScAg2", "space_group": "I4/mmm", "share_of_atoms": 0.188, "formation_energy_eV_per_atom": -0.292, "structure_is_from": "the Materials Project"}], "energy_above_that_mixture_meV_per_atom": 52}, "notes_on_the_results": {"notes": ["No lower state came from starting with parallel or opposed spins. The first, coarse run had moments, which died in the relaxation."]}, "run_times": {"relaxation_and_ground_state": ["The learned potential PET-MAD, first guess at the structure, which DFT may not use (8 atoms): 18 s on 4 vCPUs (AMD EPYC).", "r²SCAN single point, 11 runs: from 10 s (8 atoms, 196 k-points, light settings) to 56 s (16 atoms, 98 k-points, spin-polarised, light settings) on 4 vCPUs (Intel Xeon), summing to 5.1 min.", "r²SCAN relaxation, 2 runs (8 atoms, 256 k-points, spin-polarised, 4 steps): 19 to 30 s each on 16 vCPUs (Intel Xeon).", "r²SCAN single point with band energies (8 atoms, 256 k-points, bands at 150 k-points): 9 s on 16 vCPUs (Intel Xeon).", "Together these used 37 vCPU-minutes."]}}